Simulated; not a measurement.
{"formula": "Na2ZrF6", "space_group": "P2_1/c", "property": "effective masses", "method": {"name": "r²SCAN without spin–orbit coupling or phonons, as the bare bands' conductivity masses, averaged over each edge's carriers at 300 K", "program": "The DFT code and BoltzTraP2 26.3.1"}, "notes": ["A carrier's mass is the harmonic mean over directions.", "The distance to the next band is the least at one k-point, among the states within 0.1 eV of the edge.", "A density-of-states mass gives the effective density of states at 300 K, and can lie under the conductivity mass where a band isn't parabolic.", "Values are capped at 50 mₑ. A heavier mass is only rough, and the interpolation's noise can make it far too light.", "The remaining notes are on the crystal's structure and ground state.", "The gap of a halide in r²SCAN is typically 25 to 35% too narrow, by our tests."], "caution": "Some of these results are doubtful; see the notes after them.", "structure": {"cell": {"a": 5.542, "b": 5.359, "c": 15.991, "beta": 94.87}, "sites": [["Na", "4e", 0.1733, -0.0075, 0.0922], ["Na", "4e", 0.2536, 0.5292, 0.2518], ["Zr", "4e", 0.3238, 0.0462, 0.4013], ["F", "4e", 0.0656, 0.2142, 0.3186], ["F", "4e", 0.1091, 0.7417, 0.8631], ["F", "4e", 0.1498, 0.2318, 0.9776], ["F", "4e", 0.3712, 0.6775, 0.0128], ["F", "4e", 0.4308, 0.1876, 0.6468], ["F", "4e", 0.4817, 0.7162, 0.6681]], "relaxed_in": "r²SCAN", "starting_structure": "a measured one from the Crystallography Open Database"}, "values": {"electron_mass_mₑ": "over 50", "electron_masses_by_direction_mₑ": {"at 17° from a": 33, "at 17° from the normal to the ab plane": "over 50", "along b": "over 50"}, "electron_density_of_states_mass_mₑ": 26, "effective_density_of_conduction_states_at_300_K_per_cm3": 3.2e+21, "conduction_bottom_at": "Γ", "distance_to_the_next_conduction_band_eV": 0.0, "hole_mass_mₑ": 6.0, "hole_masses_by_direction_mₑ": {"along b": 3.9, "along a": 4.1, "normal to the ab plane": "over 50"}, "hole_density_of_states_mass_mₑ": 8.7, "effective_density_of_valence_states_at_300_K_per_cm3": 6.5e+20, "valence_top_at": "Γ", "distance_to_the_next_valence_band_eV": 0.0}, "ground_state": {"method": "r²SCAN", "program": "dft", "energy_above_hull_meV_per_atom": 1, "magnetic_order": "none"}, "notes_on_the_results": {"notes": ["Electrons, whose edge lies at Γ: 33.3 mₑ at 17° from a, 63 at 17° from the normal to the ab plane and 72 along b, with a harmonic mean of 50. Their density-of-states mass, with all bands and valleys, is 25.5 mₑ. Two bands meet at the edge, to within 5 meV.", "Holes, whose edge lies at Γ: 3.94 mₑ along b, 4.06 along a and 890 normal to the ab plane, with a harmonic mean of 5.98. Their density-of-states mass, with all bands and valleys, is 8.72 mₑ. Two bands meet at the edge, to within 5 meV.", "A check of the slopes at some points suggests that the interpolation makes the electrons about 9% too heavy."], "on_the_method": {"known_error": "We have no test on bands as narrow as its electrons' and holes', whose masses depend strongly on the functional, and whose real carriers often hop as small polarons."}}, "run_times": {"this_property": ["r²SCAN single point with band energies, 4 runs (36 atoms, 18 k-points): from 13 s (bands at 38 k-points) to 79 s (bands at 320 k-points) on 16 vCPUs (AMD EPYC), summing to 3.2 min.", "r²SCAN single point with band energies (36 atoms, 18 k-points, bands at 2 k-points): 16 s on 4 vCPUs (AMD EPYC).", "BoltzTraP2, band interpolation and Boltzmann transport (36 atoms, 24 bands, 135 irreducible k-points): 7 s on 4 vCPUs (AMD EPYC).", "Together these used 53 vCPU-minutes."]}}